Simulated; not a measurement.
{"formula": "SrGa2P2", "space_group": "P2/m", "property": "spin–orbit splittings at the band edges", "method": {"name": "r²SCAN with spin–orbit coupling", "program": "dft", "known_error": "In our tests on 11 semiconductors with no atom heavier than tellurium, r²SCAN's split-off energies were typically 5% under the measured ones (in Carrier and Wei, arXiv:cond-mat/0403409), while its gaps are usually too narrow, and its spin splittings have had only one test against measurement (Sakano et al., arXiv:1205.3005)."}, "notes": ["The bands, and so the gap, were made self-consistent with spin–orbit coupling, with no atom moved.", "The crystal has an inversion, which with time reversal keeps every level twofold, so no band's spins are split.", "Coordinates of k are in the reciprocal axes of the conventional cell."], "values": {"r²SCAN_gap_without_the_coupling_eV": 0.74, "r²SCAN_gap_with_the_coupling_eV": 0.74, "valence_top_at": "zone-boundary point k = (0.5, 0, −0.5)", "conduction_bottom_at": "Γ", "valence_spin_splitting_meV": 0, "valence_spin_splitting_coefficient_α_eV_Å": 0, "conduction_spin_splitting_meV": 0, "conduction_spin_splitting_coefficient_α_eV_Å": 0}, "structure": {"cell": {"a": 9.408, "b": 3.916, "c": 12.215, "beta": 96.23}, "sites": [["Sr", "1a", 0, 0, 0], ["Sr", "1g", 0.5, 0, 0.5], ["Sr", "2n", 0.1963, 0.5, 0.2786], ["Ga", "2m", 0.111, 0, 0.5659], ["Ga", "2m", 0.3975, 0, 0.0548], ["Ga", "2n", 0.1986, 0.5, 0.8269], ["Ga", "2n", 0.3998, 0.5, 0.7217], ["P", "2m", 0.0586, 0, 0.759], ["P", "2m", 0.4468, 0, 0.2538], ["P", "2n", 0.244, 0.5, 0.0246], ["P", "2n", 0.2609, 0.5, 0.5396]], "relaxed_in": "r²SCAN", "starting_structure": "a calculated one from the Open Quantum Materials Database"}, "ground_state": {"method": "r²SCAN", "program": "dft", "energy_above_hull_meV_per_atom": 0, "magnetic_order": "none"}, "notes_on_the_results": {"notes": ["Without the coupling, neither edge is a threefold level that lies clear of the other bands, so no split-off energy is given.", "The remaining notes are on the crystal's structure and ground state.", "At its size, the gap in r²SCAN is typically 20 to 40% too narrow, by our tests, and can be under half the real one."]}, "run_times": {"this_property": ["r²SCAN+SOC single point with band energies (20 atoms, 36 k-points, with a search for the band edges over many further k-points): 35 s on 16 vCPUs (AMD EPYC)."]}}